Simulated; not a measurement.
{"formula": "Fe3Ni12Ru", "space_group": "P4/mmm", "property": "electric field gradients and quadrupole couplings", "method": {"name": "r²SCAN", "program": "our DFT code", "known_error": "In our tests on 74 crystals, none a known magnet or with a U, 83 quadrupole couplings lay typically 10% from the measured ones, but small ones can be far off, and in four salts with nearly degenerate d orbitals Fe's Mössbauer splittings were mostly 1.6 to 3 times too large."}, "notes": ["The gradients are for atoms at rest. Vzz is the tensor's principal value of largest size. A coupling is the size of eQVzz/h, for the isotope's tabulated quadrupole moment Q (Stone, IAEA, INDC(NDS)-0833, 2021). A site's number counts its element's sites in the structure's order.", "The gradients are those of the magnetic state, whose order, uneven filling of the orbitals or slight distortion can give a site a gradient or an asymmetry that the structure's symmetry forbids. Where it makes a site's atoms differ, the largest is given. An NQR line leaves out the hyperfine field of that order, which would split it.", "The remaining notes are on the crystal's structure and ground state.", "r²SCAN puts the magnetic metals Cr, Fe and Co too low in energy beside many of their compounds, so one that has been made can seem unstable, most of all where that element is among its competing phases.", "r²SCAN can give a metal moments that are too large, or that the real one lacks, and can choose the wrong order."], "caution": "Some of these results are doubtful; see the notes after them.", "structure": {"cell": {"a": 3.539, "c": 14.128}, "sites": [["Fe", "1a", 0, 0, 0], ["Fe", "2g", 0, 0, 0.2465], ["Ni", "1c", 0.5, 0.5, 0], ["Ni", "1d", 0.5, 0.5, 0.5], ["Ni", "2h", 0.5, 0.5, 0.2474], ["Ni", "4i", 0, 0.5, 0.1235], ["Ni", "4i", 0, 0.5, 0.3707], ["Ru", "1b", 0, 0, 0.5]], "relaxed_in": "r²SCAN", "starting_structure": "a calculated one from the Alexandria database"}, "values": {"sites": {"Fe1": {"Vzz_1e21_V_per_m2": -0.16, "asymmetry": 0.0}, "Fe2": {"Vzz_1e21_V_per_m2": -0.4, "asymmetry": 0.0}, "Ni1": {"Vzz_1e21_V_per_m2": 0.81, "asymmetry": 0.0, "Vzz_axis": "along c", "isotope": "61Ni", "quadrupole_coupling_size_MHz": 3.17, "highest_NQR_line_MHz": 1.58}, "Ni2": {"Vzz_1e21_V_per_m2": 1.58, "asymmetry": 0.0, "Vzz_axis": "along c", "isotope": "61Ni", "quadrupole_coupling_size_MHz": 6.18, "highest_NQR_line_MHz": 3.09}, "Ni3": {"Vzz_1e21_V_per_m2": 1.04, "asymmetry": 0.0, "Vzz_axis": "along c", "isotope": "61Ni", "quadrupole_coupling_size_MHz": 4.08, "highest_NQR_line_MHz": 2.04}, "Ni4": {"Vzz_1e21_V_per_m2": 0.98, "asymmetry": 0.5, "Vzz_axis": "at right angles to c", "isotope": "61Ni", "quadrupole_coupling_size_MHz": 3.85, "highest_NQR_line_MHz": 2.0}, "Ni5": {"Vzz_1e21_V_per_m2": 1.33, "asymmetry": 0.37, "Vzz_axis": "at right angles to c", "isotope": "61Ni", "quadrupole_coupling_size_MHz": 5.21, "highest_NQR_line_MHz": 2.66}, "Ru": {"Vzz_1e21_V_per_m2": 0.48, "asymmetry": 0.0, "isotope": "101Ru", "quadrupole_coupling_size_MHz": 5.33, "highest_NQR_line_MHz": 1.6}}}, "ground_state": {"method": "r²SCAN", "program": "our DFT code", "energy_above_hull_meV_per_atom": 28, "magnetic_order": "ferromagnetic"}, "notes_on_the_results": {"notes": ["By Löwdin's projections, Ni2's d orbitals hold 8.75 electrons, and dxy + dx²−y² − (dxz + dyz)/2 − dz² is −0.03, with z along the axis of Vzz; Ni3's d orbitals hold 8.81 electrons, and dxy + dx²−y² − (dxz + dyz)/2 − dz² is +0.03, with z along the axis of Vzz; Ni5's d orbitals hold 8.78 electrons, and dxy + dx²−y² − (dxz + dyz)/2 − dz² is +0.01, with z along the axis of Vzz. These counts move charge from anions to cations, so they compare only between sites with like neighbours, and to about 0.03 electron. A positive imbalance makes Vzz more positive, but uneven p orbitals, which aren't counted, often outweigh it.", "The gradient at Ni1, Ni2, Ni3, Ni4 and Ni5 is less sure than the known error says. In our repeats of gradients over 0.3 × 10²¹ V/m² that passed our other checks, our DFT code's and VASP's sizes differed by over a quarter at 17 of 48 sites of Ni and 12 of 44 of Ir, against 4% of all others.", "At Fe1, Fe2 and Ru, a coarser mesh of k-points may change the gradient by up to a quarter, or by 0.04 × 10²¹ V/m² where it is small.", "The remaining notes are on the crystal's structure and ground state.", "The ground state leaves out spin–orbit coupling, which is strong on Ru, and can change or remove the moments, and with them the order and any gap."]}, "run_times": {"this_property": ["Our DFT code, r²SCAN single point with electric field gradients, 2 runs (16 atoms, spin-polarised): 73 s (484 k-points) and 3.1 min (1,014 k-points) on 16 vCPUs (Intel Xeon).", "Our DFT code, r²SCAN single point (16 atoms, 1,176 k-points, spin-polarised): 3.4 min on 16 vCPUs (Intel Xeon).", "Together these used 2.1 vCPU-hours."]}}